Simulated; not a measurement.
{"formula": "PdP2", "space_group": "C2/c", "property": "point defect", "of": {"defect": "Ge on P's site"}, "method": {"name": "HSE06 supercell at one k-point, with the atoms held where r²SCAN left them after a search in PBEsol, and corrected for its size", "program": "VASP 6.6.1, with our DFT code for the band gap and the permittivities, our DFT code for the step to the valence-band top, and pydefect 0.10.1 for the correction", "known_error": "Only two deep acceptors' levels were checked, which were 0.06 and 0.13 eV deeper than measured. Any check of this hybrid's levels against measurement, here or in the notes, used r²SCAN's step from the supercell's highest filled level to the valence-band top. None was repeated with the hybrid's own step, which is used here. That step is calculated in our DFT code, and is taken to be the same in VASP."}, "notes": ["Charges from +1 to −1 were calculated, in a supercell of 54 atoms whose images lie 10.0 Å apart. There, at one mean-value k-point, away from Γ, VASP relaxed eight defect structures with PBEsol, and then, with r²SCAN, the best at each charge that the defect held. A relaxation stops, often at its first step in the second functional, once it is predicted to gain under 4 meV more in the first or 8 meV in the second, and that gain is counted. One that runs out of steps may have up to 50 meV left. The size correction (after Kumagai and Oba) uses a static permittivity of 18 to 21 by axis.", "Only the nearest neighbours are listed, so longer bonds may be left out."], "caution": "Some of these results are doubtful; see the notes after them.", "values": {"host_band_gap_eV": 1.0, "stable_charges": [0, -1], "transition_levels": [{"charges": "0/-1", "above_valence_band_eV": null, "below_conduction_band_eV": null}]}, "structure": {"cell": {"a": 6.894, "b": 5.864, "c": 5.887, "beta": 121.67}, "sites": [["Pd", "4c", 0.25, 0.25, 0], ["P", "8f", 0.1862, 0.1241, 0.334]], "relaxed_in": "r²SCAN", "starting_structure": "a calculated one from the Materials Project"}, "ground_state": {"method": "r²SCAN", "program": "our DFT code", "energy_above_hull_meV_per_atom": 0, "magnetic_order": "none"}, "notes_on_the_results": {"notes": ["VASP then ran HSE06 on two of the defect's structures and on the perfect cell, with the atoms held. Those are the states that were stable in r²SCAN or might become so, and the hybrid hasn't tested any other charge. The valence-band top is the perfect cell's highest level, moved by HSE06's own step from its k-point to the true top, and the gap of 1.0 eV is HSE06's by our DFT code. The step from the perfect cell's highest filled level to the valence-band top is 0.29 eV, by two HSE06 runs in our DFT code on r²SCAN's structures: the perfect supercell at its one k-point, and the crystal's own cell on a k-mesh. Having only one k-point shifts that level, usually downwards through the exact exchange, and counting the step from it cancels that error.", "A carrier is widely spread in the hybrid. In so small a cell its exchange with itself and the size correction then make its level too deep, so that isn't settled. In our tests such acceptors came out 0.15 to 0.35 eV deeper than measured.", "As the Fermi level rises through the gap, the defect's charge goes from 0 to −1. (0/−1) isn't settled, and came out 0.04 eV above the valence-band top and 0.96 eV below the conduction-band bottom. No positive state was found to be stable in the gap.", "Counting from the valence-band top, the study from r²SCAN's energies, in the same gap, has (0/−1) shallow, about 0.024 eV from the valence-band top by a hydrogen-like model.", "At a charge of −1, it has 2 P at 2.33 to 2.37 Å and 2 Pd at 2.42 Å, where P had 2 P at 2.22 Å and 2 Pd at 2.35 Å. At a charge of 0, with one unpaired electron and 53% of the atoms' spin on seven Pd and one Ge, it has 2 P at 2.33 to 2.38 Å and 2 Pd at 2.42 Å, where P had 2 P at 2.22 Å and 2 Pd at 2.35 Å.", "At a charge of 0 a carrier has a wide orbital, which in so small a cell gains up to 0.14 eV too much by exchange with itself, so it may be bound that much less.", "The remaining notes are on the crystal's structure and ground state.", "At its size, the gap in r²SCAN is typically 20 to 40% too narrow, by our tests, and can be under half the real one."]}, "run_times": {"this_property": ["Our DFT code, r²SCAN single point (6 atoms, 100 k-points): 6 s on 4 vCPUs (AMD EPYC).", "Our DFT code, HSE06 single point with band energies (6 atoms, 150 k-points, bands at 10 k-points): 81 s on 16 vCPUs (AMD EPYC).", "Our DFT code, r²SCAN single point with band energies (6 atoms, 175 k-points, bands at 4 k-points): 6 s on 4 vCPUs (AMD EPYC).", "Our DFT code, r²SCAN DFPT Γ-point phonons, permittivity and Born charges with their ground state (6 atoms, 216 k-points, 405-point k-mesh for the density and further k-points of its own for the field's response): 43 s on 16 vCPUs (AMD EPYC).", "pydefect, finite-size charge corrections, 8 runs: 2 to 4 s each on 4 vCPUs, summing to 18 s.", "Our DFT code, HSE06 single point of the perfect supercell for the step to the valence-band top (54 atoms, 1 k-point): 14 s on 16 vCPUs (Intel Xeon).", "Our DFT code, HSE06 single point with band edges for the step to the valence-band top (6 atoms, 180 k-points): 12 s on 16 vCPUs (Intel Xeon).", "Its runs, timed or not, include those on the perfect crystal, and the semilocal search for the defect's structures."]}}